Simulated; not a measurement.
{"formula": "Sr2PtN2", "space_group": "I4/mmm", "property": "magnetocrystalline anisotropy and orbital moments", "method": {"name": "r²SCAN with spin–orbit coupling, in the projected form, by second variation, and then self-consistently", "program": "dft", "known_error": "Our tests hardly cover such a crystal, and so don't give its error. r²SCAN has no unique form for spins that can tilt. On 60 random magnets with small cells, in the DFT code but with older PAW data and coarser k-meshes, the spin–orbit part in its multicollinear form, which we trust less, differed from the projected form's by a median of 21%, and had the other sign for 6."}, "notes": ["These values belong to the calculated collinear order, which may well not be the real one, and another order would have others.", "In the calculated order, spins are opposed in all of the Pt–Pt pairs at 3.86 Å and in none at 5.46 Å. The real crystal's pattern can be another.", "With 4d and 5d ions we have set three insulators against measurements, whose sizes are uncertain by a factor of two or three. For SrRu₂O₆ and NaOsO₃ r²SCAN gave the measured easy axis, but a smaller size, by up to about five times, or fifteen with canting left out. For (NH₄)₂ReF₆, with rubidium standing in for its ammonium, it gave about twice the size that a powder's susceptibility suggests, and the other sign.", "The anisotropy is for 0 K, and includes the dipolar energy. We haven't tested the orbital moments against measurements.", "The remaining notes are on the crystal's structure and ground state.", "The ground state's two gaps alone don't show whether spin–orbit coupling has inverted the bands.", "The magnetic orders were compared without spin–orbit coupling, which is strong on Pt, and can change which is lowest.", "r²SCAN can choose the wrong magnetic order, or give one to a crystal that really has none."], "caution": "Some of these results are doubtful; see the notes after them.", "structure": {"cell": {"a": 3.859, "c": 12.813}, "sites": [["Sr", "4e", 0, 0, 0.3516], ["Pt", "2a", 0, 0, 0], ["N", "4e", 0, 0, 0.1493]], "relaxed_in": "r²SCAN", "starting_structure": "a calculated one from the Materials Project"}, "values": {"anisotropy_constant_MJ_per_m3": -40.3, "anisotropy_energy_meV_per_magnetic_atom": -24, "easy_plane_at_right_angles_to": "c", "direction_is_clear_of_the_known_error": null, "orbital_moments_μB": {"spins along c": {"Pt": 0.068, "N": -0.033}, "spins along [1 −1 0]": {"Pt": 0.15, "N": 0.021}}}, "ground_state": {"method": "r²SCAN", "program": "dft", "energy_above_hull_meV_per_atom": 5, "magnetic_order": "antiferromagnetic"}, "notes_on_the_results": {"notes": ["Its anisotropy is larger than any that has been measured without f electrons, so it is probably much too high.", "These values may be far off, even in sign, since it is an insulator whose Pt has 4 of one spin's d orbitals, and 2 of the other's, over 80% full.", "Spin–orbit coupling is added to the collinear state by second variation, and then self-consistently. In r²SCAN the spin moments within atomic spheres are Pt ±0.52, N ±0.41 μB. The magnetic atoms are taken to be those of Pt. Without spin–orbit coupling, and on a rough k-mesh, the gap is about 0.4 eV. With the coupling, the narrowest in the self-consistent runs is 0.27 eV.", "The spins come out lying in the plane at right angles to c. Along c they cost 24.02 meV per magnetic atom more, so K = −40.34 MJ/m³, to within about 0.03 from the k-points and their smearing. The order has less symmetry than the crystal, and this is for the domain whose spins are reversed by the shortest step along [1 −1 1] and kept by that along [111].", "In meV per magnetic atom, the energy along [1 −1 0] less that along c is made of −23.97 from spin–orbit coupling in second variation, −0.06 from making it self-consistent and +0.02 from the dipolar fields between the atoms (without a sample's shape). Half the change in each element's spin–orbit energy is Sr +0.60, Pt −25.09, N −0.44. That splits what two elements cause together equally between them, and would add up to the first part if second order were exact.", "Orbital moments are means over a site's atoms, projected on orthogonalised (Löwdin) atomic orbitals, in second variation, and positive where parallel to the atom's spin.", "The dipolar part is summed over the spin density of the run without spin–orbit coupling. It leaves out each atom's field on itself, taking an atom to be all the points that lie nearest to it. With touching spheres as the atoms, it would be +0.01 meV per magnetic atom, in place of +0.02.", "In its projected form, r²SCAN sees the spin density only along the direction that is being tested, so a tilt of the spins away from that direction has no exchange field.", "The finest k-mesh has 720 points, with a smearing of 0.05 eV. The directions are compared by their free energies at that smearing. The PAW data and the cutoff, of 627 eV, are the defaults of the DFT code.", "The remaining notes are on the crystal's structure and ground state.", "Without a U, the gap in r²SCAN of a compound with moments on an open d shell can be several times too narrow."]}, "run_times": {"this_property": ["r²SCAN single point (10 atoms, 90 k-points, spin-polarised): 13 s on 16 vCPUs (Intel Xeon).", "NumPy and SciPy, dipolar sum over the spin density: 5 s on 16 vCPUs (Intel Xeon).", "r²SCAN single point with force-theorem magnetic anisotropy, continued from the converged state (10 atoms, 90 k-points, 720-point k-mesh for the non-self-consistent bands, spin-polarised): 1.7 min on 16 vCPUs (Intel Xeon).", "r²SCAN+SOC single point, 3 runs (10 atoms, 720 k-points, non-collinear): 2.0 to 2.3 min each on 16 vCPUs (Intel Xeon), summing to 6.4 min.", "Together these used 2.2 vCPU-hours."]}}